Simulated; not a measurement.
{"title": "Selective deposition: HfCp(NMe₂)₃ [(cyclopentadienyl)tris(dimethylamido)hafnium] on a layer of the inhibitor AcOH [acetic acid] on amorphous SiO₂ with 4.1 OH per nm²", "layer": {"each_molecule_binds_by": "AcOH + OH* → C₂H₃O₂* + H₂O", "molecules_in_the_full_cell": 5, "molecules_per_nm2": 3.4, "note": "The layer is taken as given here, whether or not it would form and last at a process's temperature."}, "notation": "A star marks what is bound to the surface, and an inhibitor's group is written as its formula in square brackets.", "series": [{"series": "Selective deposition: HfCp(NMe₂)₃ [(cyclopentadienyl)tris(dimethylamido)hafnium] on a layer of AcOH [acetic acid] on each surface", "what_changes": "the surface"}, {"series": "Selective deposition: each precursor on a layer of AcOH [acetic acid] on amorphous SiO₂ with 4.1 OH per nm²", "what_changes": "the precursor"}, {"series": "Selective deposition: HfCp(NMe₂)₃ [(cyclopentadienyl)tris(dimethylamido)hafnium] on a layer of each inhibitor on amorphous SiO₂ with 4.1 OH per nm²", "what_changes": "the inhibitor"}], "method": {"slab": "The slab was cut from a glass that the learned potential PET-MAD-S 1.6 quenched from the melt, and that r²SCAN+rVV10 relaxed to zero stress. Its lower part is held, and the cut bonds there are capped with H or OH. That potential chose which silanols to condense, and annealed the top, and r²SCAN+rVV10 then chose among several forms. Learned potentials proposed the layer's packing. For this record DFT relaxed all but the 34 held atoms of the slab's 126 (Si₂₉C₁₀H₂₂O₆₅), in a periodic cell of 12.05 by 12.04 Å at 91° (1.45 nm²) that is 30 Å high. Those atoms and that height are the full layer's.", "dft": "Plane-wave PAW DFT, with a cutoff of 540 eV (around which the plane waves fade out), the Γ point alone, Gaussian smearing of 0.01 eV and a dipole correction. Each gas is one molecule in a box, at the same cutoff. Structures were converged on r²SCAN+rVV10's own forces, to 0.05 eV/Å, or at worst 0.1, unless a doubt says otherwise, by our optimiser, in which a learned potential only chooses the next point. Each energy is then a single point with a search for lower electronic states, magnetic ones included. The values in HSE06-D3(BJ), optB88-vdW, rev-vdW-DF2 and ωB97M-V are such single points on r²SCAN+rVV10's structures, and not those methods' own minima or saddles.", "search": "The structures were proposed by the potential PET-MAD (PET-MAD-S 1.6, learned from r²SCAN without spin), with D3(BJ) added. For binding, the whole precursor was dropped on the layer from up to 32 starts, and the lowest were briefly annealed with the layer. A reaction's own start counts as bound too, unless the potential's way in to it has a hump that would hinder it. A lower start behind such a hump is noted, or listed as a reaction if it binds by over 1.8 eV. Each search's energies count from the lowest, in DFT, of a few forms of the layer alone, among them any lower one that it had itself made. These reactions were searched, unless a note says otherwise: the sort that is fastest on the clean face and up to two others, at the roomiest places that the layer leaves, and the likeliest of a few sorts of attack on the inhibitor. For each, the precursor was lowered into the layer from up to 32 starts, held with its bonds half made, and annealed. The lowest structures were climbed to saddles, or scanned along those bonds. Where the top was low, the precursor was also drawn back out by stages, to look for a higher point on its way in. DFT then converged the best path's top and its products, but didn't follow the path between them. A saddle has a negative curvature in DFT along the reacting bonds, and may have soft unstable motions besides. Where none was reached, the top is a structure that springs held, without the springs' energy, which can lie above or below the true saddle. Where the way in has a top too, the values are for the one whose free energy at 500 K is estimated to be higher, and each rate takes whichever is higher by its own method and temperature. A second learned potential also annealed some of the best structures, and its structure is used where DFT found that clearly lower. A lower pose or path, or another reaction altogether, may exist.", "warnings": "The optimiser's points go through the program's interface for dynamics, which can warn of a trajectory's energy whenever the search jumps to an unrelated structure. A real change of electronic state at a given structure shows against its single point, and is then listed as a doubt.", "states": "All of these are r²SCAN+rVV10's, unless a key names another method. An atom's number is its place in the cell, and a bonded neighbour is any atom within about 1.3 times the sum of the covalent radii, which at a saddle can be a mere contact. Energies count from the surface before the step, with any arriving gas far away. A slab's gap and edges are those of the whole thin slab at its k-points, surface states and underside included, so they aren't the material's own. The dipole is the whole cell's, and is positive where its positive end is on top. The room above a site is the mean distance to the inhibitors' nearest heavy atom from points 1.5, 3 and 4.5 Å above it, each counted up to 6 Å. Positions are those of the precursor and the atoms that hold it, with the vacuum along +z.", "rates": "Rates are by transition-state theory, from each named method's energies on r²SCAN+rVV10's structures, with a value for each temperature. The spread is the range of the methods' logarithms. rev-vdW-DF2 and optB88-vdW are close kin, so their agreement shows little. Gases are ideal, with their translation, rigid rotation, symmetry number and spin. Estimated vibrations come from a rule of ours, which turns a gas's rigid motions into soft vibrations and is fitted to calculated ones, so their prefactors are only typical ones. On 919 calculated states, most of them outside that fit, it misses the free energy's thermal part by 12% on average (about 13-fold in a rate at 280 °C), and by far more with bulky ligands, so it's shifted to match a like calculated state where there is one. For a bulky precursor that is bonded or reacting on an insulator's layer, that shift instead comes from fits of ours to how tightly its structure is held, made on about 4,000 calculated states. With each face left out in turn, they miss those states' thermal part by 5% on average (about threefold in a rate at 250 °C). They're less sure in the most crowded states, and at a top that is no saddle. Every site is taken to cover 0.2 nm², to match the calculated one, to ignore its neighbours and to trap each molecule that strikes it while it's empty. Desorption follows from that by detailed balance. “At once” marks a constant over kT/h, about 10¹³ s⁻¹, where this theory fails and no spread is given. A reaction's rate is how fast an unreacted site is converted for good, if that were its only reaction. A product can fall back until its by-product leaves, or until a further step uses it up, which is assumed to take a second. Only the time that a site spends unreacted is counted, so a rate can exceed that step's. The rate includes the wait for a molecule, so it can't exceed the collisions, and methods that all reach that limit may still differ on the barrier. Tunnelling, other conformers and a weakly bound molecule's free gliding are left out, so the spread isn't the whole error. These are single steps on an ideal face, and not rates of growth."}, "known_errors": ["This method's transition states missed our check against measurements: r²SCAN+rVV10 put 18 of 19, mostly of small molecules on silicon and metals, lower against the gas than experiments do, and was off by 0.38 eV on average (76% of their mean size, or 3.7 decades in a rate at 250 °C), and rev-vdW-DF2 by 0.30 eV (59%). A second check judged r²SCAN+rVV10's mean errors by pass marks that we fixed beforehand. Its measurements are mostly of small molecules, and its desorptions mostly of weakly bound ones, near 200 K. The 55 free-energy barriers to desorption from metals were 22% off, mostly too high, which passes, but is no better than guessing one value for all (rev-vdW-DF2 was 30% off, mostly too low, and misses). Without Au and Ag r²SCAN+rVV10's error is 32%, which would miss. The 31 on bare oxides and graphite were 18% off, which passes (rev-vdW-DF2 was 29% off, and misses). The 20 prefactors of desorption were 1.5 decades off, mostly too high, which only just passes, but is no better than guessing one value for all. The 16 free-energy barriers to a first reaction on metals were 26% off, mostly too low, which misses (rev-vdW-DF2 was 26% off, mostly too low, and misses). The 14 free-energy barriers to a layer's decomposition on metals were 51% off, mostly too high, which misses, and is no better than guessing one value for all (rev-vdW-DF2 was 50% off, and misses). The worst was four times too high, in a perfect layer that left its fragments no free site, and 3 more layers gave no value. The 10 chances that a precursor reacts at a collision were 4.2 decades off, too high in 8, which misses, and is no better than guessing one value for all (rev-vdW-DF2 was 4.0 decades off, too high in 8, and misses). About half of those references are our estimates from the dose that saturates a face, whereas the calculation is for its best site. The 12 chances that H₂ or CH₄ reacts at a collision with a metal were 1.6 decades off, too high in 12, which passes (rev-vdW-DF2 was 1.0 decades off, too high in 10, and passes). The 43 full layers' densities were 27% off, which misses. On metals the outcome was right for 42 of 43 molecules that react on heating, and 18 of 27 that leave whole, which misses. Another 5 of its slowest cases hadn't ended. No rate was checked for a precursor of Mo, Ru or Hf, on a native oxide, or for any precursor on a layer.", "The layer is one packing in a small periodic cell, on an ideal slab, and a missing molecule repeats in every cell. A real layer has a range of gaps, and boundaries and dirt, and can spread aside to make room. A co-reactant can also change it, as by hydrolysing a silane's remaining ligands. So these numbers don't say whether a real film grows. No barrier in a layer has been checked against a measurement.", "Forty cases on layers were searched again, from another seed and with twice the effort. In r²SCAN+rVV10, 76 bound states moved by 0.06 eV on average (5% of the binding), and three were lower by 0.2 to 0.9 eV. 126 reactions' tops moved by 0.15 eV (13% of their mean distance from the gas's level): 12 were lower by 0.2 to 1.3 eV, and 14 higher by 0.2 to 1.0. So the fastest rate at 250 °C moved over a hundredfold on 17 of 75 faces. Both searches share their potentials and their rules for sites, and can miss the same path.", "Outside the rates, energies are electronic ones, extrapolated to no smearing, with no zero-point, thermal or entropy terms and no spin–orbit coupling. They hold for this slab and coverage, and the slab's size wasn't varied for this case.", "These are calculated steps on ideal slabs, and no forecast of whether or where a film grows, even where the methods agree. A rule that we built on such steps called 22 of 50 published cases of selective deposition rightly (44%), where always saying “no selectivity” gets 25.", "The SiO₂ slab isn't in its lowest form. The values here count from the slab as it was prepared, unless they say otherwise."], "doubts": ["This is one patch of 1.5 nm² of one glass, whose sites differ from each other and from other patches'. It has strained small rings, and hollows about 5 Å deep."], "on_the_full_layer": {"the_layer_alone": {"room_above_the_roomiest_site_Å": 3.6, "gap_eV": {"r²SCAN+rVV10": 5.3, "HSE06-D3(BJ)": 6.63}, "band_edges_from_the_vacuum_eV": {"r²SCAN+rVV10": {"highest_filled": -6.75, "lowest_empty": -1.45}, "HSE06-D3(BJ)": {"highest_filled": -7.69, "lowest_empty": -1.06}}, "dipole_e_Å": -0.03}, "binding": {"value": {"quantity": "adsorption energy of the whole precursor, which is negative where it binds", "eV": {"r²SCAN+rVV10": -0.79, "HSE06-D3(BJ)": -0.82, "optB88-vdW": -1.02, "rev-vdW-DF2": -0.7, "ωB97M-V": -0.87}, "agreement": "The slab's 5 methods with dispersion agree on the sign, and span 0.32 eV, or 41% of r²SCAN+rVV10's value."}, "held_by": "no bond or hydrogen bond, going by distances", "shortest_distances_Å": {"its H to an inhibitor's O": 2.41}, "height_of_its_Hf_above_the_undisturbed_layer's_highest_heavy_atom_Å": 1.4, "bader_charge_of_the_bound_molecule_e": 0.03}, "reactions": [{"sort": "exchange of its NMe₂ with the face's O–H", "equation": "O–H* + HfCp(NMe₂)₃ → O–Hf(C₅H₅)(NMe₂)₂* + HNMe₂"}, {"sort": "an attack at the O that anchors the inhibitor, with a ligand going to the face's Si", "equation": "[C₂H₃O₂]* + HfCp(NMe₂)₃ → NMe₂* + [C₂H₃O₂]Hf(C₅H₅)(NMe₂)₂"}], "not_searched": ["The clean face's reaction O–H* + HfCp(NMe₂)₃ → O–Hf(NMe₂)₃* + CpH wasn't searched here."], "rates": {"celsius": [150, 250, 350], "gas_pressure_Pa": 10, "log10_collisions_with_a_site_per_second": [4.1, 4.1, 4.0], "the_whole_molecule": {"vibrations": "estimated", "entropy_of_adsorption_J_per_mol_K_at_250_C_and_1_bar": -215, "desorption": {"log10_prefactor_per_second_at_250_C": 19.1, "arrhenius_activation_energy_eV_at_250_C": {"r²SCAN+rVV10": 0.68, "optB88-vdW": 0.91, "HSE06-D3(BJ)": 0.71, "ωB97M-V": 0.75}, "log10_rate_constant_per_second": {"r²SCAN+rVV10": [11.0, 12.6, "at once"], "rev-vdW-DF2": [12.1, "at once", "at once"], "optB88-vdW": [8.2, 10.3, 11.7], "HSE06-D3(BJ)": [10.7, 12.3, "at once"], "ωB97M-V": [10.1, 11.9, 13.0], "spread": [3.9, null, null]}}, "log10_share_of_sites_taken_if_it_did_not_react": {"r²SCAN+rVV10": [-6.9, -8.5, -9.6], "rev-vdW-DF2": [-8.0, -9.4, -10.3], "optB88-vdW": [-4.1, -6.3, -7.7], "HSE06-D3(BJ)": [-6.6, -8.2, -9.3], "ωB97M-V": [-6.0, -7.8, -9.0], "spread": [3.9, 3.1, 2.6]}}, "reactions": [{"equation": "O–H* + HfCp(NMe₂)₃ → O–Hf(C₅H₅)(NMe₂)₂* + HNMe₂"}, {"equation": "[C₂H₃O₂]* + HfCp(NMe₂)₃ → NMe₂* + [C₂H₃O₂]Hf(C₅H₅)(NMe₂)₂, where the inhibitor's group is in square brackets", "vibrations": "estimated", "over_its_transition_state_from_the_bound_molecule": {"log10_prefactor_per_second_at_250_C": 9.1, "log10_rate_constant_per_second": {"r²SCAN+rVV10": [-2.3, -0.2, 1.3], "rev-vdW-DF2": [-3.8, -1.3, 0.4], "optB88-vdW": [-1.8, 0.3, 1.7], "HSE06-D3(BJ)": [-4.5, -1.9, -0.2], "ωB97M-V": [0.0, 1.7, 2.9], "spread": [4.5, 3.6, 3.1]}}, "log10_rate_per_site_per_second_if_it_were_the_only_reaction": {"r²SCAN+rVV10": [-9.2, -8.7, -8.2], "rev-vdW-DF2": [-11.8, -10.7, -10.0], "optB88-vdW": [-5.9, -6.0, -6.0], "HSE06-D3(BJ)": [-11.1, -10.2, -9.5], "ωB97M-V": [-6.0, -6.0, -6.0], "spread": [5.9, 4.7, 4.0]}}]}}, "on_the_layer_with_one_molecule_missing": {"the_layer_alone": {"room_above_the_roomiest_site_Å": 5.2, "gap_eV": {"r²SCAN+rVV10": 5.16, "HSE06-D3(BJ)": 6.57}, "band_edges_from_the_vacuum_eV": {"r²SCAN+rVV10": {"highest_filled": -7.01, "lowest_empty": -1.85}, "HSE06-D3(BJ)": {"highest_filled": -7.95, "lowest_empty": -1.38}}, "dipole_e_Å": -0.27}, "binding": {"value": {"quantity": "adsorption energy of the whole precursor, which is negative where it binds", "eV": {"r²SCAN+rVV10": -0.92, "HSE06-D3(BJ)": -0.97, "optB88-vdW": -1.21, "rev-vdW-DF2": -0.8, "ωB97M-V": -1.02}, "agreement": "The slab's 5 methods with dispersion agree on the sign, and span 0.41 eV, or 45% of r²SCAN+rVV10's value."}, "held_by": "no bond or hydrogen bond, going by distances", "shortest_distances_Å": {"its H to an inhibitor's O": 2.42}, "height_of_its_Hf_above_the_undisturbed_layer's_highest_heavy_atom_Å": 0.4, "bader_charge_of_the_bound_molecule_e": 0.03}, "reactions": [{"sort": "exchange of its NMe₂ with the face's O–H", "equation": "O–H* + HfCp(NMe₂)₃ → O–Hf(C₅H₅)(NMe₂)₂* + HNMe₂"}, {"sort": "an attack at the O that anchors the inhibitor, with a ligand going to the face's Si", "equation": "[C₂H₃O₂]* + HfCp(NMe₂)₃ → NMe₂* + [C₂H₃O₂]Hf(C₅H₅)(NMe₂)₂"}], "not_searched": ["The clean face's reaction O–H* + HfCp(NMe₂)₃ → O–Hf(NMe₂)₃* + CpH wasn't searched here."], "rates": {"celsius": [150, 250, 350], "gas_pressure_Pa": 10, "log10_collisions_with_a_site_per_second": [4.1, 4.1, 4.0], "the_whole_molecule": {"vibrations": "estimated", "entropy_of_adsorption_J_per_mol_K_at_250_C_and_1_bar": -215, "desorption": {"log10_prefactor_per_second_at_250_C": 19.1, "arrhenius_activation_energy_eV_at_250_C": {"r²SCAN+rVV10": 0.81, "rev-vdW-DF2": 0.68, "optB88-vdW": 1.1, "HSE06-D3(BJ)": 0.85, "ωB97M-V": 0.91}, "log10_rate_constant_per_second": {"r²SCAN+rVV10": [9.4, 11.3, 12.5], "rev-vdW-DF2": [11.0, 12.5, "at once"], "optB88-vdW": [6.0, 8.5, 10.2], "HSE06-D3(BJ)": [8.9, 10.9, 12.2], "ωB97M-V": [8.3, 10.4, 11.8], "spread": [5.0, 4.0, null]}}, "log10_share_of_sites_taken_if_it_did_not_react": {"r²SCAN+rVV10": [-5.3, -7.2, -8.5], "rev-vdW-DF2": [-6.8, -8.5, -9.5], "optB88-vdW": [-1.9, -4.5, -6.2], "HSE06-D3(BJ)": [-4.8, -6.8, -8.2], "ωB97M-V": [-4.2, -6.3, -7.7], "spread": [4.9, 4.0, 3.3]}}, "reactions": [{"equation": "O–H* + HfCp(NMe₂)₃ → O–Hf(C₅H₅)(NMe₂)₂* + HNMe₂"}, {"equation": "[C₂H₃O₂]* + HfCp(NMe₂)₃ → NMe₂* + [C₂H₃O₂]Hf(C₅H₅)(NMe₂)₂, where the inhibitor's group is in square brackets", "vibrations": "estimated", "over_its_transition_state_from_the_bound_molecule": {"log10_prefactor_per_second_at_250_C": 11.1, "log10_rate_constant_per_second": {"r²SCAN+rVV10": [-2.2, 0.3, 2.0], "rev-vdW-DF2": [-2.6, 0.0, 1.8], "optB88-vdW": [-3.0, -0.3, 1.5], "HSE06-D3(BJ)": [-3.2, -0.5, 1.4], "ωB97M-V": [-1.8, 0.7, 2.4], "spread": [1.4, 1.2, 1.0]}}, "log10_rate_per_site_per_second_if_it_were_the_only_reaction": {"r²SCAN+rVV10": [-7.6, -6.9, -6.5], "rev-vdW-DF2": [-9.4, -8.4, -7.7], "optB88-vdW": [-4.9, -4.8, -4.7], "HSE06-D3(BJ)": [-8.0, -7.3, -6.8], "ωB97M-V": [-5.9, -5.6, -5.4], "spread": [4.5, 3.6, 3.0]}}]}}, "run_times": ["annealing of the layer with the learned potential PET-MAD and D3(BJ), 2 runs (121 to 126 atoms): 353 to 488 s each on 16 vCPUs (AMD EPYC).", "search for the precursor's poses on the layer with the learned potential PET-MAD and D3(BJ), 2 runs (159 to 164 atoms): 1,516 to 2,126 s each on 16 vCPUs (AMD EPYC).", "search for the precursor's reaction in the layer with the learned potential PET-MAD and D3(BJ), 4 runs (159 to 164 atoms): 3,331 to 4,707 s each on 16 vCPUs (AMD EPYC).", "r²SCAN+rVV10 relaxation of a molecule in the DFT code, with the learned potential PET-MAD choosing the steps, 4 runs (36 to 38 atoms): 57 to 184 s each on 16 vCPUs (AMD EPYC).", "r²SCAN+rVV10 single point of a molecule in the DFT code, with a search for lower electronic states, 4 runs (36 to 38 atoms): 49 to 80 s each on 16 vCPUs (AMD EPYC).", "r²SCAN+rVV10 relaxation, with the learned potential PET-MAD choosing the steps, 27 runs (121 to 164 atoms): 22 to 216 s each on 16 vCPUs (AMD EPYC).", "anneals by molecular dynamics, and relaxations with a learned potential, and not DFT, 6 runs (159 to 164 atoms): 50 to 120 s each on one shared H100.", "r²SCAN+rVV10 single point, with a search for lower electronic states, 20 runs (121 to 164 atoms): 52 to 178 s each on 16 vCPUs (AMD EPYC, Intel Xeon).", "r²SCAN+rVV10 search for a saddle in the DFT code, with the learned potential PET-MAD choosing the steps, 8 runs (159 to 164 atoms): 263 to 1,073 s each on 16 vCPUs (AMD EPYC).", "r²SCAN+rVV10 relaxation of a molecule in the DFT code, with the learned potential PET-MAD choosing the steps (10 atoms): 20 s on 8 vCPUs (AMD EPYC).", "r²SCAN+rVV10 single point of a molecule in the DFT code, with a search for lower electronic states (10 atoms): 21 s on 8 vCPUs (AMD EPYC).", "rev-vdW-DF2 single point, with a search for lower electronic states, 5 runs (121 to 128 atoms): 41 to 57 s each on 16 vCPUs (AMD EPYC).", "optB88-vdW single point, with a search for lower electronic states, 5 runs (121 to 128 atoms): 44 to 95 s each on 16 vCPUs (AMD EPYC, Intel Xeon).", "HSE06-D3(BJ) single point, with a search for lower electronic states, 2 runs (121 to 126 atoms): 17 to 22 s each on one H100.", "ωB97M-V single point, with a search for lower electronic states (126 atoms): 32 s on one H200.", "rev-vdW-DF2 single point of a molecule in the DFT code, with a search for lower electronic states, 2 runs (36 to 38 atoms): 27 to 44 s each on 16 vCPUs (AMD EPYC, Intel Xeon).", "optB88-vdW single point of a molecule in the DFT code, with a search for lower electronic states, 2 runs (36 to 38 atoms): 33 to 48 s each on 16 vCPUs (AMD EPYC).", "HSE06-D3(BJ) single point of a molecule in the DFT code, with a search for lower electronic states (38 atoms): 15 s on one H200.", "ωB97M-V single point of a molecule in the DFT code, with a search for lower electronic states (38 atoms): 43 s on one H200.", "rev-vdW-DF2 single point of a molecule in the DFT code, with a search for lower electronic states (10 atoms): 14 s on 8 vCPUs (AMD EPYC).", "optB88-vdW single point of a molecule in the DFT code, with a search for lower electronic states (10 atoms): 15 s on 8 vCPUs (AMD EPYC).", "HSE06-D3(BJ) single point of a molecule in the DFT code, with a search for lower electronic states (10 atoms): 18 s on 8 vCPUs (AMD EPYC).", "ωB97M-V single point of a molecule in the DFT code, with a search for lower electronic states (10 atoms): 42 s on 8 vCPUs (AMD EPYC).", "HSE06-D3(BJ) single point of a molecule in the DFT code, with a search for lower electronic states (36 atoms): 65 s on 16 vCPUs (AMD EPYC).", "ωB97M-V single point of a molecule in the DFT code, with a search for lower electronic states (36 atoms): 608 s on 16 vCPUs (Intel Xeon).", "rev-vdW-DF2 single points on 7 structures in the DFT code, with a search for lower electronic states, 2 runs (159 to 164 atoms): 494 to 526 s each on 16 vCPUs (AMD EPYC).", "optB88-vdW single points on 7 structures in the DFT code, with a search for lower electronic states, 2 runs (159 to 164 atoms): 502 to 529 s each on 16 vCPUs (AMD EPYC, Intel Xeon).", "HSE06-D3(BJ) single points on 7 structures in the DFT code, with a search for lower electronic states, 2 runs (159 to 164 atoms): 92 to 107 s each on one H200.", "ωB97M-V single points on 7 structures in the DFT code, with a search for lower electronic states, 2 runs (159 to 164 atoms): 247 to 297 s each on one H200.", "r²SCAN+rVV10 force constants by finite differences in the DFT code, 5 runs (38 to 164 atoms): 307 to 1,675 s each on 16 vCPUs (AMD EPYC, Intel Xeon).", "ωB97M-V single point, with a search for lower electronic states (121 atoms): 36 s on one H100.", "HSE06-D3(BJ) single point, with a search for lower electronic states, 3 runs (123 to 128 atoms): 190 to 300 s each on 16 vCPUs (AMD EPYC, Intel Xeon).", "ωB97M-V single point, with a search for lower electronic states, 3 runs (123 to 128 atoms): 493 to 1,150 s each on 16 vCPUs (AMD EPYC, Intel Xeon)."]}